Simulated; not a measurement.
{"formula": "MgZnTe2", "space_group": "I-42d", "property": "point defect", "of": {"defect": "V on Mg's site"}, "method": {"name": "r²SCAN+rVV10 supercell at one k-point, searched from several starting structures in PBEsol, corrected for its size, and set against HSE06's band edges", "program": "VASP 6.6.1, with our DFT code for the band edges and the permittivity, and pydefect 0.10.1 for the correction", "known_error": "Twenty-nine levels of Ti to Cu, nearly all in tetrahedral semiconductors, were 0.2 eV from measured ones on average, but both in gaps of over 3.5 eV were 0.8 too high; formation energies were 0.5 eV off for Schottky and Frenkel pairs, nearly all in halides, and a like calculation of neutral oxygen vacancies was 0.8 eV off."}, "notes": ["Charges from +3 to −3 were calculated, in a supercell of 48 atoms whose images lie 11.7 Å apart. There, at one mean-value k-point, away from Γ, VASP relaxed 36 defect structures with PBEsol, and then, with r²SCAN+rVV10, the best at each charge that the defect held. A relaxation stops, often at its first step in the second functional, once it is predicted to gain under 4 meV more in the first or 8 meV in the second, and that gain is counted. One that runs out of steps may have up to 50 meV left. The size correction (after Kumagai and Oba) uses a static permittivity of 8.6 to 8.7 by axis.", "Where V has a partly filled d or f shell, its levels are less sure, since r²SCAN misplaces such a shell.", "The remaining notes are on the crystal's structure and ground state.", "The gap in r²SCAN+rVV10 is typically 20 to 30% too narrow, by our tests.", "With spin–orbit coupling a gap in r²SCAN+rVV10 is usually too narrow, so it needn't be nearer the real one than the gap without."], "caution": "Some of these results are doubtful; see the notes after them.", "values": {"host_band_gap_eV": 2.79, "stable_charges": [1, 0, -1], "transition_levels": [{"charges": "+1/0", "above_valence_band_eV": 1.04, "below_conduction_band_eV": 1.75}, {"charges": "0/-1", "above_valence_band_eV": 2.49, "below_conduction_band_eV": 0.3}], "formation_energy_with_fermi_level_at_valence_band_top_eV": {"+2": 0.4, "+1": 0.06, "0": 1.1, "-1": 3.58, "-2": 6.91}, "formation_energy_with_fermi_level_in_mid_gap_eV": 1.1, "growth_for_these_energies": {"favours_the_defect": "most", "chemical_potentials_from_elements_at_0_K_eV": {"V": -0.25, "Mg": -1.04}, "in_equilibrium_with": ["the phases into which the crystal would decompose, in its place", "solid MgTe from the Materials Project", "solid VTe from the Materials Project"]}, "unpaired_electrons": {"+1": 2, "0": 3, "-1": 4}, "capture_of_a_carrier": {"charge_before": 1, "captures": "electron", "zero_phonon_line_eV": 1.75, "relaxation_energy_eV": 0.28, "mean_phonon_energy_meV": 19, "huang_rhys_factor": 15.1, "classical_barrier_to_nonradiative_capture_eV": 1.93, "emission_peak_if_radiative_eV": 1.47, "emission_width_at_300_K_eV": 0.29}}, "structure": {"cell": {"a": 6.289, "c": 12.42}, "sites": [["Mg", "4a", 0, 0, 0], ["Zn", "4b", 0, 0, 0.5], ["Te", "8d", 0.2686, 0.25, 0.125]], "relaxed_in": "r²SCAN+rVV10", "starting_structure": "a calculated one from the Alexandria database"}, "ground_state": {"method": "r²SCAN+rVV10", "program": "our DFT code", "energy_above_hull_meV_per_atom": 16, "magnetic_order": "none"}, "notes_on_the_results": {"notes": ["Aligned by the mean electrostatic potential, HSE06's valence-band top lies 0.27 eV below r²SCAN+rVV10's, and its conduction-band bottom 0.09 eV above r²SCAN+rVV10's, whose gap is 2.43 eV with the supercell's settings. These values leave out spin–orbit coupling, which narrows the ground state's gap by 0.26 eV. Unless it is said below, a deep level stays put while those edges move, so its depth changes by that edge's shift.", "At a charge of +1, with two unpaired electrons and 88% of the atoms' spin on one V, it has 4 Te at 2.69 Å, where Mg had 4 Te at 2.78 Å. At a charge of 0, with three unpaired electrons and 94% of the atoms' spin on one V, it has 4 Te at 2.76 Å, where Mg had 4 Te at 2.78 Å. At a charge of −1, with four unpaired electrons and 91% of the atoms' spin on one V, it has 4 Te at 2.73 to 2.78 Å, where Mg had 4 Te at 2.78 Å.", "These energies put the crystal 16 meV per atom above its competing phases of other formulas, which is within the functional's error, so it is taken as level with them, which narrows the chemical potentials' range or fixes them.", "At a charge of +1 the defect can capture an electron from the conduction-band bottom, which frees 1.75 eV. The atoms then move, by 4.4 amu^½ Å in mass-weighted distance, and give 0.28 eV to phonons, so the emission peaks at 1.47 eV. Of that relaxation, 0.08 eV is the correction for the cell's size, mostly for the ions' polarisation beyond it. The motion and its forces are only those within the cell. By the forces that set off that motion, the phonons' mean energy is 19 meV, and so the Huang–Rhys factor is 15. That makes the band 0.17 eV wide at half its height in the cold, and 0.29 eV at 300 K. The two states' parabolas cross 1.9 eV up, which is the classical barrier to capture without light. Any error in HSE06's gap passes into these energies. Stiff modes rule the phonons' mean energy, so the Huang–Rhys factor is a lower bound. This isn't the light of a transition within V's own d or f shells, which wasn't calculated. In our tests in GaN, this method's emission peaks were 0.15 to 0.9 eV too low.", "With the Fermi level at the valence-band top, the formation energy is 1.10 eV at a charge of +3 and 12.35 eV at −3. By these runs those charges are never stable, and in a larger cell the defect may not keep them.", "Only the nearest neighbours are listed, so longer bonds may be left out. HSE06 often makes so wide a gap too narrow, by a few tenths of an eV or, in the widest, by over 2 eV, so levels may lie further from one edge or both than is given, and one just inside the true gap may be missed. The edges' error also passes into the formation energies of charged states, and of those with a shallow or localised carrier."]}, "run_times": {"this_property": ["Our DFT code, r²SCAN single point, 2 runs (8 atoms): 8 s (36 k-points) and 10 s (147 k-points) on 4 vCPUs (AMD EPYC).", "Our DFT code, r²SCAN single point with band energies, 3 runs (8 atoms): from 8 s (36 k-points, bands at 3 k-points) to 14 s (36 k-points, bands at 39 k-points) on 4 vCPUs (AMD EPYC), summing to 34 s.", "Our DFT code, HSE06 single point with band energies (8 atoms, 75 k-points, bands at 3 k-points): 77 s on 16 vCPUs (AMD EPYC).", "Our DFT code, r²SCAN DFPT Γ-point phonons, permittivity and Born charges with their ground state (8 atoms, 75 k-points, further k-points of its own for the field's response): 46 s on 16 vCPUs (AMD EPYC).", "pydefect, finite-size charge corrections, 40 runs: 2 to 4 s each on 4 vCPUs, summing to 99 s.", "Its runs, timed or not, include those on the perfect crystal, and any on an element, but not those behind its hull of competing phases."]}}